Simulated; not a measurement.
{"formula": "LaCr2Si2C", "space_group": "P4/mmm", "property": "Bader charges", "method": {"name": "r²SCAN, with Bader's analysis of the density", "program": "our DFT code", "known_error": "In our tests on over 100 crystals, our DFT code's and VASP's mean charges of an element differed by 0.01 e in the median, and by about 0.3 e at most, in perchlorates, where our DFT code's match a calculation with all the electrons."}, "notes": ["A Bader charge is not an oxidation state: in a salt it's usually smaller, and in an alloy it also counts how the atoms share the space.", "Our own script averages the atoms' charges, and gives any maximum of the density on a bond between two like atoms of a non-metal or metalloid to those atoms.", "Electrons between the atoms, as in an electride, count as an atom's unless the density has a maximum there.", "The remaining notes are on the crystal's structure and ground state.", "r²SCAN puts the magnetic metals Cr, Fe and Co too low in energy beside many of their compounds, so one that has been made can seem unstable, most of all where that element is among its competing phases.", "r²SCAN can give a metal moments that are too large, or that the real one lacks, and can choose the wrong order."], "structure": {"cell": {"a": 4.017, "c": 5.572}, "sites": [["La", "1a", 0, 0, 0], ["Cr", "2e", 0, 0.5, 0.5], ["Si", "2h", 0.5, 0.5, 0.2287], ["C", "1b", 0, 0, 0.5]], "relaxed_in": "r²SCAN", "starting_structure": "a calculated one from the Materials Project"}, "values": {"mean_charges_e": {"La": 1.48, "Cr": 0.8, "Si": -0.82, "C": -1.45}, "mean_basin_volumes_Å3": {"La": 19.7, "Cr": 10.5, "Si": 18.9, "C": 11.5}}, "ground_state": {"method": "r²SCAN", "program": "our DFT code", "energy_above_hull_meV_per_atom": 26, "magnetic_order": "antiferromagnetic"}, "run_times": {"this_property": ["Our DFT code, r²SCAN single point with Bader charges (12 atoms, 486 k-points, spin-polarised): 15 s on 16 vCPUs (AMD EPYC)."]}}